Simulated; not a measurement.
{"formula": "BaVO3", "space_group": "P1", "property": "a calculation that gave no result", "of": {"calculation": "a slab", "settings": {"faces": 3, "most_electrons": 3000, "hybrid_electrons": 1200, "states": true, "thickness": 12, "hybrid": true}, "face": "(0 1 0)"}, "method": {"name": "a slab, for the crystal as relaxed in r²SCAN+U (U = 1 eV on V)", "program": "dft"}, "notes": ["The remaining notes are on the crystal's structure and ground state.", "In our tests on oxides, the gap in r²SCAN with a U missed measured ones by 0.5 eV on average, and was about as often too wide as too narrow.", "r²SCAN+U can choose the wrong magnetic order, or give one to a crystal that really has none.", "With a U, an order of the d orbitals can distort a crystal far more than it really does."], "caution": "The crystal's structure or ground state is in some doubt; see the notes after the results.", "structure": {"cell": {"a": 5.679, "b": 5.693, "c": 11.625, "alpha": 89.04, "beta": 89.88, "gamma": 60.17}, "sites": [["Ba", "1a", 0, 0, 0], ["Ba", "1a", 0.017, 0.9944, 0.3892], ["Ba", "1a", 0.3292, 0.3336, 0.7924], ["Ba", "1a", 0.6634, 0.6662, 0.5864], ["Ba", "1a", 0.6816, 0.6683, 0.1974], ["V", "1a", 0.0009, 0.9956, 0.7034], ["V", "1a", 0.3218, 0.3363, 0.5157], ["V", "1a", 0.3272, 0.332, 0.0689], ["V", "1a", 0.3725, 0.3291, 0.292], ["V", "1a", 0.6631, 0.6657, 0.8875], ["O", "1a", 0.0514, 0.4766, 0.3988], ["O", "1a", 0.1542, 0.1665, 0.5981], ["O", "1a", 0.1637, 0.6668, 0.596], ["O", "1a", 0.1881, 0.6303, 0.1944], ["O", "1a", 0.1985, 0.186, 0.1873], ["O", "1a", 0.3272, 0.8357, 0.7931], ["O", "1a", 0.4858, 0.0326, 0.39], ["O", "1a", 0.4935, 0.4914, 0.9963], ["O", "1a", 0.4949, 0.4861, 0.3892], ["O", "1a", 0.4972, 0.9987, 0.9884], ["O", "1a", 0.6475, 0.1753, 0.5876], ["O", "1a", 0.6521, 0.1781, 0.1955], ["O", "1a", 0.8286, 0.334, 0.792], ["O", "1a", 0.8334, 0.8476, 0.7839], ["O", "1a", 0.9962, 0.5007, 0.9869]], "relaxed_in": "r²SCAN+U (U = 1 eV on V)", "starting_structure": "a calculated one from the Materials Project"}, "ground_state": {"method": "r²SCAN+U", "program": "dft", "energy_above_hull_meV_per_atom": 63, "magnetic_order": "antiferromagnetic"}, "notes_on_the_results": {"notes": ["The slab of (0 1 0) gave no values. A run needed more time or memory than it was given.", "The remaining notes are on the crystal's structure and ground state.", "The crystal's relaxation began in space group P-3m1 with 25 atoms in the primitive cell, and didn't keep that symmetry.", "The lowest calculated mixture of competing phases rests on the fitted energy of V, with which that metal's compounds are usually off by 0.1 eV for each of its atoms, and seldom by over 0.3. Alloys and other metal-rich compounds of V are left out in r²SCAN+U, and one of them might lower the mixture."]}, "run_times": {"this_calculation": ["The learned potential PET-OMat, first guess at the structure, which DFT may not use (50 atoms): 12 s on 4 vCPUs (Intel Xeon).", "The learned potential PET-OMat, screening and relaxations of candidate slabs, 7 runs: from 8 s (at most 96 atoms) to 34 min (at most 200 atoms, 14 faces) on 16 vCPUs (AMD EPYC), summing to 51 min.", "r²SCAN+U single point, unfinished (250 atoms, 9 k-points, spin-polarised, cell with vacuum): 37 min on 32 vCPUs (AMD EPYC).", "r²SCAN+U single point, out of memory (250 atoms, 10 k-points, spin-polarised, cell with vacuum): 19 s on 32 vCPUs (AMD EPYC).", "r²SCAN+U single point, 4 runs (spin-polarised): from 5.2 min (50 atoms, 360 k-points) to 22 min (250 atoms, 9 k-points, cell with vacuum) on 32 vCPUs (AMD EPYC), summing to 54 min.", "r²SCAN+U single point, 4 runs (spin-polarised): from 75 s (50 atoms, 63 k-points) to 8.6 min (100 atoms, 15 k-points, cell with vacuum) on 16 vCPUs (AMD EPYC), summing to 13 min.", "r²SCAN+U relaxation in a fixed cell, 2 runs (50 atoms, spin-polarised): 3.8 min (45 k-points, 7 steps) and 4.2 min (12 k-points, cell with vacuum, 10 steps) on 16 vCPUs (AMD EPYC).", "r²SCAN+U single point with band energies, 2 runs (50 atoms, bands at 1 k-point, spin-polarised): 26 s (16 k-points) and 67 s (45 k-points) on 16 vCPUs (AMD EPYC).", "HSE06 single point with band energies (50 atoms, 16 k-points, bands at 3 k-points, spin-polarised): 2.9 min on 32 vCPUs (AMD EPYC).", "Together these used 70 vCPU-hours."]}}